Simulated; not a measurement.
{"formula": "SrCa3Au4", "space_group": "P4/mmm", "property": "optical response and colour of a metal", "method": {"name": "r²SCAN", "program": "dft", "known_error": "In our tests on 21 metals, its reflectance near 633 nm missed the measured one by 4 percentage points in the median, but by 19 to 28 in copper, TiN and AuAl₂, and in an earlier test by 38 in VN."}, "notes": ["The spectrum is that of independent particles, without local fields or spin–orbit coupling. The free electrons' damping isn't calculated, but taken as 0.1 eV. The transitions between bands are smeared by 0.1 eV, and their lifetimes, which would smooth peaks and dips, are left out.", "A reflectance is a flat surface's at normal incidence, and the colour is that of its mirror reflection in daylight. They and ε are means over polarisations. The film is free-standing and has that mean ε, and the sunlight is AM1.5G. The sphere is far smaller than the wavelength, and a value for a range is a mean over photon energy. The dip is the lowest clear local minimum from 390 to 750 nm, and its place is only rough.", "r²SCAN puts the filled d bands of Au too high, so any transitions from them begin too low, in a true metal by some tenths of an eV.", "The lowest plasmon is taken as the first energy at which ε₁ rises through zero with an ε₂ under 2, or under 5 if that zero is sharp. The strongest peak of energy loss can lie far higher. Over 8 eV ε₁ often grazes zero, so the plasmon can be many eV wide, and another zero could have counted. Its energy hasn't been tested against measurement."], "values": {"unscreened_plasma_energy_of_free_electrons_eV": 6.1, "polarisation_of_plasmon_and_onset": "none, as they are those of the mean ε", "lowest_plasmon_eV": 10.75, "interband_onset_eV": null, "reflectance_percent": {"450 nm": 40, "550 nm": 34, "633 nm": 59, "650 nm": 63}, "permittivity_at_633_nm": {"ε1": -4.2, "ε2": 4.0}, "dip_in_reflectance": {"wavelength_nm": 500, "reflectance_percent": 29}, "interband_ε2": {"0.5 eV": 14, "0.75 eV": 5.2, "1 eV": 3.7, "1.25 eV": 3.5, "1.5 eV": 3.4, "2 eV": 3.5, "3 eV": 7.3, "5 eV": 5.6}, "plasmonic_quality_−ε1/ε2_at_633_nm": 1.1, "colour_CIELAB": {"L*": 68, "a*": 21, "b*": 0, "C*": 21}, "sunlight_absorbed_by_an_opaque_piece_percent": 33, "daylight_through_a_10_nm_film_percent": 61, "width_of_hyperbolic_range_eV": 0.0, "absorption_of_a_small_sphere_in_water_um2_per_um3": {"400 to 700 nm": 37, "700 to 1350 nm": 6.4}, "mean_interband_ε2_from_800_to_2500_nm": 4.8}, "structure": {"cell": {"a": 5.186, "c": 7.293}, "sites": [["Sr", "1a", 0, 0, 0], ["Ca", "1b", 0, 0, 0.5], ["Ca", "1c", 0.5, 0.5, 0], ["Ca", "1d", 0.5, 0.5, 0.5], ["Au", "4i", 0, 0.5, 0.2643]], "relaxed_in": "r²SCAN", "starting_structure": "a calculated one from the Alexandria database"}, "ground_state": {"method": "r²SCAN", "program": "dft", "energy_above_hull_meV_per_atom": 54, "magnetic_order": "none"}, "notes_on_the_results": {"notes": ["The mean ε₁ first rises through zero at 2.34 eV, but with an ε₂ of 5.0 that is too damped to count as a plasmon. With such a loss a zero counts only if its width is under a fifth of its energy, and this one's width is 1.18 eV. The lowest zero that is sharp, or has little loss, is the plasmon at 10.75 eV.", "Up to 8 eV, the mean ε₂ of the transitions between bands has local peaks of 9.1 at 2.8 eV, 5.6 at 5.0 eV and 4.5 at 7.4 eV. It is already over 1 at 0.3 eV, the lowest energy that is looked at, so no onset is given. A clear window, in which it stays under 1 just above the plasmon, is looked for only where the plasmon lies under 5 eV.", "Between 0.5 and 5 eV, a small sphere of it in water absorbs with its most prominent peak at 2.03 eV, where its cross-section for each volume is 55 μm² per μm³ and ε is −3.3 + 4.0i. The sphere's plasmon needs ε₁ near −3.5 and a small ε₂.", "From 5.89 eV to 6.11 eV, ε₁ is negative for one polarisation and positive for another, and that is the widest of several such stretches. But to count as hyperbolic it has to be larger in size than ε₂ in both, and no such range is 0.05 eV wide. Within that stretch it comes nearest at 6.02 eV, where ε is 0.25 + 3.3i across c and −0.24 + 3.2i along c."]}, "run_times": {"this_property": ["r²SCAN single point with independent-particle optics (8 atoms, 294 k-points, 147-point k-mesh for the optics, 135 bands, k·p interpolation between the k-points): 67 s on 4 vCPUs (AMD EPYC)."]}}